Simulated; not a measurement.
{"what": "Modifying a surface, as before an etch: O replaced by 2 Cl, on bare MgO(100)", "coverage": "1 exchange in the cell, which is 0.7 per nm², or 1/16 for each (1×1) cell of the unreconstructed face", "series": "The coverage changes, through 1, 4 and 8 in the cell.", "method": "Plane-wave PAW DFT in our DFT code, with a smooth cutoff centred on 570 eV, a Γ-centred 2×2 mesh, a dipole correction, and Gaussian smearing of 0.02 eV, extrapolated to zero. Slabs and gases were relaxed in r²SCAN+rVV10. RPBE, rev-vdW-DF2 and HSE06 are single points on the r²SCAN+rVV10 structures and lattice, and of those only rev-vdW-DF2 has dispersion. The cell keeps the untreated lattice, so a modified layer can be strained. Energies have no zero-point, thermal or spin–orbit terms, and none is a barrier. Each slab's energy had a search for lower electronic states, spin-polarised ones included (a lighter one in HSE06). Each gas is the lowest of a few shapes, in each functional's own lowest spin, which needn't be the measured ground state.", "starting_surface": "Mg₄₈O₄₈, over 140.8 Å². The slab was cut from the bulk crystal, with 3 planes, of which the lowest is held. Its back is bare and relaxed.", "search": "Basin hopping with short anneals, on the learned potentials PET-MAD-XS and PET-MAD-S (1.6), which have no spin, tried 6,086 structures, with the added atoms on the surface, in its bonds and beneath it. The lowest structures at a neighbouring coverage (after a further search) and with other added elements were also tried here, first on a learned potential. The surface's own atoms could move, but none was added or lost beyond the exchange, which fixes only the net composition. A structure didn't count if a molecule had come off, if two like added atoms had bonded, if one lay among the held atoms, or if it stood over 6 Å above the starting top. DFT calculated 7 of them and relaxed 7, with PET-MAD-S choosing the optimiser's steps. The lowest in this cell needn't be the real surface's form, nor one that it can reach.", "known_errors": "This surface's values haven't been checked against measurements. On elemental metals, r²SCAN+rVV10 overbound 14 measured adatoms by a mean 12% of their bonds (0.41 eV), and RPBE erred by 5%. Against nine measured enthalpies of reactions among main-group gases, the bare electronic energies were off by a mean 2% (0.16 eV) in r²SCAN+rVV10, 8% in RPBE, 5% in rev-vdW-DF2 and 2% in HSE06. Against four of tungsten's fluorides, which also lack spin–orbit coupling, r²SCAN+rVV10 overbound by a mean 7% (0.9 eV). Removal energies haven't been checked against measurements, and aren't etch rates. They can jump by several eV between coverages, with how well the hole heals. Of about 1,600 whose remaining atoms another calculation also reached, a fifth were over 10% lower with the rest in its lowest known form. RPBE's removal energies can be far below the others'. In one test each on Si, TiN and HfO₂, relaxing the slabs in RPBE at its own volume raised them by 1, 5 and 19% (up to 0.65 eV), which closed under a fifth of that difference. A second search, twice as hard and from another seed, ended over 0.05 eV a cell above or below the first in 3 of 78 plain overlayers, and in 33 of 76 rebuilt layers. Those 33 differed by a median 3% of the mean reaction energy (0.04 eV), and four by over 10%. On the same structures and one k-point, VASP differed from our DFT code by a mean 0.7% in both 173 reaction energies (0.01 eV) and 100 removal energies (0.03 eV).", "lowest_structure_in_r²SCAN+rVV10": "The added atoms lie on the surface, and break none of its back bonds.", "reaction_energies_eV (negative is downhill)": [{"reaction": "O(surface) + 2 HCl(g) → 2 Cl(surface) + H₂O(g)", "mean_from_the_starting_surface": {"r²SCAN+rVV10": -0.89, "RPBE": -0.43, "rev-vdW-DF2": -0.67, "HSE06": -0.77}, "methods_on_its_sign": "they agree"}, {"reaction": "O(surface) + Cl₂(g) → 2 Cl(surface) + 1/2 O₂(g)", "mean_from_the_starting_surface": {"r²SCAN+rVV10": -0.32, "RPBE": 0.12, "rev-vdW-DF2": 0.03, "HSE06": -0.11}, "methods_on_its_sign": "they disagree"}], "taking_off_an_atom": {"about": "The energy to take one atom of the surface into the gas, alone or with ligands from within 5 Å. PET-MAD-S ranked up to 12 unlike atoms that have enough within that reach, mostly with only their own and the nearest others, and DFT relaxed what the easiest of those left behind. That had no further search, so each value is an upper bound on its reaction's energy in this cell. A lone atom was taken from a modified site. Bonds and moves are net changes, since a like atom can drop into the hole. Only these products were tried.", "from_this_surface": [{"leaves_as": "MgCl₂(g)", "its_unpaired_electrons_in_r²SCAN+rVV10": 0, "energy_eV": {"r²SCAN+rVV10": 5.88, "RPBE": 4.18, "rev-vdW-DF2": 5.26, "HSE06": 5.12}, "methods_on_the_sign": "they agree", "bonds_cut": {"Mg–O": 3, "Mg–Cl": 4}, "its_ligands": "It had 2 of its 2 ligands already.", "atoms_tried": 4, "largest_move_of_the_rest_Å": 0.25}]}, "the_modified_layer": {"about": "All in r²SCAN+rVV10, as means over each group. For the surface's own atoms, two numbers are the values before and after the modification. Bonds are judged by distance. A back bond joins two of the starting surface's atoms, other than H and terminal groups, and counts as broken once it's 25% longer or another atom has gone into it. ICOHP (more negative for a stronger covalent bond, and not a bond energy) and the bond order ICOBI come from our DFT code's own, still provisional projection, and compare only between bonds of the same elements. Bader's charges are left out where their basins are in doubt. Löwdin's depend on the projection, and show only trends.", "added_atoms": [{"atoms": "1 Cl, bonded to 2 Mg", "height_over_those_Å": 2.17, "Bader_charge_e": -0.89, "Löwdin_charge_e": -0.74, "Cl–Mg": {"length_Å": 2.567, "ICOHP_eV": -1.16, "ICOBI": 0.16}}, {"atoms": "1 Cl, bonded to 4 Mg", "height_over_those_Å": 1.07, "Bader_charge_e": -0.92, "Löwdin_charge_e": -0.65, "Cl–Mg": {"length_Å": 2.546, "range_Å": [2.51, 2.57], "ICOHP_eV": -1.0, "ICOBI": 0.12}}], "lowest_and_highest_added_atom_over_the_starting_top_Å": [1.16, 2.44], "mean_distance_to_the_nearest_like_added_atom_Å": {"Cl": 3.89}, "the_surface's_atoms": [{"atoms": "4 Mg, bonded to 1 Cl of the added atoms", "rise_Å": 0.09, "Bader_charge_e": [1.74, 1.74], "change_of_Löwdin_charge_e": -0.01, "back_bonds_an_atom": {"before": 5.0, "kept": 4.2, "lost_in_the_exchange": 0.8}, "kept_back_bonds": {"to": "O", "length_Å": [2.094, 2.093], "ICOHP_eV": [-1.36, -1.37], "ICOBI": [0.16, 0.161]}}, {"atoms": "1 Mg, bonded to 2 Cl of the added atoms", "rise_Å": 0.4, "Bader_charge_e": [1.74, 1.75], "change_of_Löwdin_charge_e": -0.03, "back_bonds_an_atom": {"before": 5.0, "kept": 4.0, "lost_in_the_exchange": 1.0}, "kept_back_bonds": {"to": "O", "length_Å": [2.094, 2.192], "ICOHP_eV": [-1.36, -1.18], "ICOBI": [0.159, 0.143]}}], "broken_back_bonds_in_the_cell": 0}, "levels_eV": {"about": "The edges are the highest filled and lowest empty levels on the mesh, from the vacuum over the top face. The whole slab's are often states of its untreated back, so the upper half's take only levels with a third or more of their weight above about the starting slab's middle, and can jump by 1 eV or more as a level crosses that share. They are a thin slab's, which may be surface states, and aren't the bulk's ionisation energy or electron affinity.", "edges": {"r²SCAN+rVV10": {"before": {"whole_slab": [-5.46, -1.36], "upper_half": [-5.46, -1.36]}, "after": {"whole_slab": [-5.98, -2.35], "upper_half": [-5.98, -1.74]}}, "HSE06": {"before": {"whole_slab": [-6.11, -1.23], "upper_half": [-6.11, -1.23]}, "after": {"whole_slab": [-6.61, -2.24], "upper_half": [-6.61, -1.65]}}}, "rise_of_the_vacuum_level_over_the_held_atoms'_potential": {"r²SCAN+rVV10": 1.07, "RPBE": 1.06, "rev-vdW-DF2": 1.03, "HSE06": 1.11}}, "other_structures": {"others_that_r²SCAN+rVV10_relaxed_to_within_0.01_to_0.2_eV_a_cell": 3, "some_with_other_sites_or_bonds (which needn't be the next lowest)": [{"r²SCAN+rVV10_energy_above_this_one_eV_a_cell": 0.02, "added_atoms": "1 Cl bonded to 1 Mg; 1 Cl bonded to 4 Mg. Broken bonds of the surface's own: 0."}]}, "structure": {"about": "Relaxed in r²SCAN+rVV10, in Cartesian Å, and without its 32 deepest atoms.", "cell": [[11.866, 0.0, 0.0], [0.0, 11.866, 0.0], [0.0, 0.0, 24.0]], "added": ["Cl 7.11 3.06 8.68", "Cl 10.40 1.44 7.40"], "others": ["Mg 8.62 3.10 6.60", "Mg 5.91 2.98 6.43", "O 10.36 4.43 6.28", "Mg 0.09 3.09 6.25", "O 1.49 4.47 6.24", "O 1.45 1.47 6.24", "O 4.43 1.47 6.24", "O 1.50 10.34 6.24", "Mg 0.11 11.73 6.24", "O 4.42 4.45 6.24", "O 1.46 7.41 6.24", "O 10.37 10.38 6.23", "O 4.43 7.41 6.23", "O 4.43 10.37 6.23", "O 7.37 10.33 6.23", "Mg 8.75 11.74 6.23", "O 10.36 7.41 6.23", "O 7.40 7.43 6.22", "Mg 11.84 5.95 6.21", "Mg 2.96 5.93 6.21", "Mg 2.99 2.97 6.21", "Mg 5.90 0.01 6.21", "Mg 2.99 11.86 6.21", "Mg 5.91 5.93 6.20", "Mg 2.96 8.88 6.20", "Mg 5.91 8.88 6.20", "Mg 11.85 8.86 6.20", "Mg 8.87 8.86 6.20", "Mg 8.86 5.95 6.19", "O 7.43 1.42 6.17", "O 7.37 4.54 6.12", "O 11.82 2.93 4.18", "O 11.82 0.02 4.18", "Mg 10.33 4.42 4.17", "O 8.92 0.00 4.16", "Mg 7.40 1.51 4.15", "Mg 1.47 1.48 4.14", "Mg 4.45 4.44 4.14", "Mg 10.36 10.37 4.13", "O 8.91 2.93 4.13", "Mg 4.46 1.49 4.13", "O 11.85 5.91 4.13", "O 2.94 2.96 4.12", "Mg 7.39 4.43 4.12", "O 2.94 11.86 4.12", "Mg 1.47 7.40 4.12", "O 11.85 8.90 4.12", "Mg 4.44 10.38 4.12", "Mg 1.48 4.46 4.12", "O 5.91 2.96 4.12", "O 2.94 5.93 4.12", "O 8.88 8.90 4.12", "Mg 7.39 7.40 4.12", "O 2.95 8.89 4.12", "O 5.92 11.85 4.11", "Mg 1.49 10.36 4.11", "Mg 4.43 7.40 4.11", "O 5.91 8.89 4.11", "Mg 7.38 10.37 4.11", "Mg 10.36 7.40 4.11", "O 8.89 5.94 4.11", "O 5.90 5.94 4.10", "Mg 10.34 1.49 4.00"]}, "run_times": ["r²SCAN+rVV10 relaxation of the starting surface in our DFT code, with other functionals' single points (96 atoms): 592 s on 16 vCPUs (AMD EPYC).", "r²SCAN+rVV10 relaxations of a gas in our DFT code, with other functionals' single points, 5 runs (2 to 3 atoms): 93 to 998 s each on 8 vCPUs (AMD EPYC, Intel Xeon).", "relaxations with the treatment undone, on the learned potential PET-MAD-S (1.6): 126 s on 16 vCPUs (Intel Xeon).", "HSE06 single points in our DFT code, from r²SCAN+rVV10's states, 2 runs (96 to 97 atoms): 1,001 to 2,029 s each on 32 vCPUs (AMD EPYC 9755).", "basin hopping on the learned potentials PET-MAD-XS and PET-MAD-S (1.6), 3 runs (97 atoms): 924 to 1,295 s each on 16 vCPUs (AMD EPYC).", "r²SCAN+rVV10 relaxations of a coverage's candidates in our DFT code, with other functionals' single points (97 atoms): 3,008 s on 16 vCPUs (AMD EPYC 9755).", "relaxations with a learned potential, and not DFT, 2 runs (97 atoms): 1 to 3 s each on one shared H100.", "r²SCAN+rVV10 relaxations of the surfaces that products leave behind, in our DFT code, with other functionals' single points (94 atoms): 379 s on 16 vCPUs (AMD EPYC)."]}